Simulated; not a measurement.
{"formula": "Hg4InBr", "space_group": "P-1", "property": "optical response and colour of a metal", "method": {"name": "r²SCAN", "program": "dft", "known_error": "In our tests on 21 metals, its reflectance near 633 nm missed the measured one by 4 percentage points in the median, but by 19 to 28 in copper, TiN and AuAl₂, and in an earlier test by 38 in VN."}, "notes": ["The spectrum is that of independent particles, without local fields or spin–orbit coupling. The free electrons' damping isn't calculated, but taken as 0.1 eV. The transitions between bands are smeared by 0.1 eV, and their lifetimes, which would smooth peaks and dips, are left out.", "A reflectance is a flat surface's at normal incidence, and the colour is that of its mirror reflection in daylight. They and ε are means over polarisations. The film is free-standing and has that mean ε, and the sunlight is AM1.5G. The sphere is far smaller than the wavelength, and a value for a range is a mean over photon energy.", "The remaining notes are on the crystal's structure and ground state.", "The crystal's structure is within 0.1 Å of space group C2/m."], "caution": "The crystal's structure or ground state is in some doubt; see the notes after the results.", "structure": {"cell": {"a": 6.948, "b": 6.123, "c": 5.775, "alpha": 128.4, "beta": 98.36, "gamma": 100.26}, "sites": [["Hg", "2i", 0.3428, 0.388, 0.6255], ["Hg", "2i", 0.3409, 0.9526, 0.7173], ["In", "1a", 0, 0, 0], ["Br", "1c", 0, 0.5, 0]], "relaxed_in": "r²SCAN", "starting_structure": "a calculated one from the Alexandria database"}, "values": {"unscreened_plasma_energy_of_free_electrons_eV": null, "polarisation_of_plasmon_and_onset": "none, as they are those of the mean ε", "lowest_plasmon_eV": null, "interband_onset_eV": null, "reflectance_percent": {"450 nm": 52, "550 nm": 50, "633 nm": 52, "650 nm": 53}, "permittivity_at_633_nm": {"ε1": 6.4, "ε2": 23}, "interband_ε2": {"0.5 eV": 9.0, "0.75 eV": 12, "1 eV": 16, "1.25 eV": 16, "1.5 eV": 19, "2 eV": 22, "3 eV": 14, "5 eV": 4.2}, "colour_CIELAB": {"L*": 77, "a*": 1, "b*": -1, "C*": 2}, "sunlight_absorbed_by_an_opaque_piece_percent": 51, "daylight_through_a_10_nm_film_percent": 23, "width_of_hyperbolic_range_eV": 0.0, "absorption_of_a_small_sphere_in_water_um2_per_um3": {"400 to 700 nm": 14, "700 to 1350 nm": 3.4}, "mean_interband_ε2_from_800_to_2500_nm": 14}, "ground_state": {"method": "r²SCAN", "program": "dft", "energy_above_hull_meV_per_atom": 49, "magnetic_order": "none"}, "notes_on_the_results": {"notes": ["In this method it is a semimetal, whose few free carriers depend on how the Fermi level is smeared. Their plasma energy comes out about 1.5 eV (1.9 at 3° from b, 1.2 perpendicular to the bc plane and 1.1 at 36° from c), which is too rough to count as a value, and the plasmon gets none either.", "Up to 8 eV, the mean ε₂ of the transitions between bands has a local peak of 24 at 1.9 eV. It is already over 1 at 0.3 eV, the lowest energy that is looked at, so no onset is given.", "At 633 nm, by axis, ε is −0.28 + 27i at 18° from c, 6.5 + 19i perpendicular to the bc plane and 13 + 23i at 57° from b. Depending on the polarisation, the reflectance runs from 49 to 58%, a contrast of 9 points.", "The absorption of a small sphere of it in water has no strong, clear peak between 0.5 and 5 eV, but rises to 117 μm² per μm³ by 5 eV. The sphere's plasmon needs ε₁ near −3.5 and a small ε₂.", "From 1.96 eV to 2.87 eV, ε₁ is negative for one polarisation and positive for another, and that is the widest of several such stretches. But to count as hyperbolic it has to be larger in size than ε₂ in both, and no such range is 0.05 eV wide. Within that stretch it comes nearest at 2.67 eV, where ε is −3.4 + 16i at 7° from b and 3.7 + 17i at 45° from c.", "The remaining notes are on the crystal's structure and ground state.", "The crystal's relaxation moved far from the starting structure."]}, "run_times": {"this_property": ["r²SCAN single point with independent-particle optics (6 atoms, 400 k-points, 100 bands, k·p interpolation between the k-points): 46 s on 16 vCPUs (Intel Xeon)."]}}